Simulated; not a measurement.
{"formula": "Na2ZnS2", "space_group": "Ibam", "property": "electric field gradients and quadrupole couplings", "method": {"name": "r²SCAN", "program": "dft", "known_error": "In our tests on 74 crystals, 83 quadrupole couplings of various elements lay typically 10% from the measured ones, and within 25% four times in five, though small ones can be far off."}, "notes": ["The gradients are for atoms at rest. Vzz is the tensor's principal value of largest size. A coupling is the size of eQVzz/h, for the isotope's tabulated quadrupole moment Q (Stone, IAEA, INDC(NDS)-0833, 2021).", "The remaining notes are on the crystal's structure and ground state.", "The gap in r²SCAN is typically 20 to 30% too narrow, by our tests."], "values": {"sites": {"Na": {"Vzz_1e21_V_per_m2": -0.91, "asymmetry": 0.51, "Vzz_axis": "towards a neighbouring S", "isotope": "23Na", "quadrupole_coupling_size_MHz": 2.29, "highest_NQR_line_MHz": 1.19}, "Zn": {"Vzz_1e21_V_per_m2": 1.14, "asymmetry": 0.36, "isotope": "67Zn", "quadrupole_coupling_size_MHz": 3.36, "highest_NQR_line_MHz": 0.983}, "S": {"Vzz_1e21_V_per_m2": -6.14, "asymmetry": 0.26, "isotope": "33S", "quadrupole_coupling_size_MHz": 10.3, "highest_NQR_line_MHz": 5.21}}}, "structure": {"cell": {"a": 6.377, "b": 11.155, "c": 5.863}, "sites": [["Na", "8j", 0.1532, 0.3578, 0], ["Zn", "4a", 0, 0, 0.25], ["S", "8j", 0.2136, 0.1116, 0]], "relaxed_in": "r²SCAN", "starting_structure": "a calculated one from the Materials Project"}, "ground_state": {"method": "r²SCAN", "program": "dft", "energy_above_hull_meV_per_atom": 10, "magnetic_order": "none"}, "run_times": {"this_property": ["r²SCAN single point with electric field gradients (10 atoms, 200 k-points): 11 s on 4 vCPUs (AMD EPYC)."]}}